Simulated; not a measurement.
{"formula": "CaMnO(BO3)", "space_group": "Pnma", "property": "band gap and magnetic moments under pressure", "method": {"name": "r²SCAN+U (U = 1.7 eV on Mn), from cells of slightly less and more volume with the shape and atoms relaxed, at 0 K", "program": "dft", "known_error": "In our tests of r²SCAN on nine mostly stiff crystals without moments, the gap's dE/d ln V was on average 1.0 eV from the measured one and its dE/dP 7 meV per GPa, though a soft crystal's error per GPa can be many times that, and those tests say nothing of a magnet's slopes."}, "notes": ["The remaining notes are on the crystal's structure and ground state.", "In our tests on oxides, the gap in r²SCAN with a U missed measured ones by 0.5 eV on average, and was about as often too wide as too narrow.", "r²SCAN+U can choose the wrong magnetic order, or give one to a crystal that really has none."], "caution": "Some of these results are doubtful; see the notes after them.", "values": {"gap_slope_with_pressure_meV_per_GPa": 3.9, "gap_slope_with_log_volume_eV": -0.46, "least_direct_gap_slope_with_log_volume_eV": -1.15, "log_moment_slope_with_log_volume": 0.14, "hydrostatic_bulk_modulus_GPa": 116}, "structure": {"cell": {"a": 5.899, "b": 5.884, "c": 8.81}, "sites": [["Ca", "4c", 0.0264, 0.25, 0.341], ["Mn", "4a", 0, 0, 0], ["B", "4c", 0.1816, 0.25, 0.7303], ["O", "4c", 0.1472, 0.25, 0.0864], ["O", "4c", 0.2205, 0.25, 0.5759], ["O", "8d", 0.1608, 0.0443, 0.8058]], "relaxed_in": "r²SCAN+U (U = 1.7 eV on Mn)", "starting_structure": "a guess, made by putting other elements into another crystal's structure, and relaxing or resizing it with learned potentials"}, "ground_state": {"method": "r²SCAN+U", "program": "dft", "energy_above_hull_meV_per_atom": 0, "band_gap_eV": 1.94, "magnetic_order": "ferromagnetic", "kind_of_order_is_decided_in_this_method": false}, "notes_on_the_results": {"notes": ["With 2% less and more volume (steps of 0.02 in ln V), and the shape and atoms relaxed, in the same magnetic order, the pressure changes by +2.48 and −2.17 GPa, which is a bulk modulus of 116 GPa. Each 1% of volume changes a by 0.58%, b by 0.33% and c by 0.08%.", "The r²SCAN+U gap changes by +13 meV when squeezed and by −5 meV when stretched, so dE/d ln V is −0.46 eV and dE/dP is 3.9 meV per GPa. The two sides differ, so that slope is rough.", "The least direct gap changes by +27 meV when squeezed and by −19 meV when stretched, so its dE/d ln V is −1.15 eV and its dE/dP is 9.9 meV per GPa.", "The integral of the spin density's size, which is 0.60 μB per atom, changes by −0.29% when squeezed and by +0.29% when stretched, so d ln m/d ln V is 0.14. The net moment doesn't change.", "A slope of under 1 eV in the volume is within the method's error, so even its sign is unsure.", "The remaining notes are on the crystal's structure and ground state.", "The magnetic order is undecided, since the lowest states are too close to rank with confidence.", "The gap depends on the order: in r²SCAN+U and on the same k-points, another state, with opposed spins and no net moment, has a gap that is 0.20 eV wider."]}, "run_times": {"this_property": ["r²SCAN+U relaxation in a fixed cell, 6 runs (28 atoms, 150 k-points, spin-polarised): from 30 s (2 steps) to 59 s (5 steps) on 16 vCPUs (AMD EPYC), summing to 4.6 min.", "r²SCAN+U single point with band energies, 3 runs (28 atoms, 150 k-points, spin-polarised): from 28 s (bands at 52 k-points) to 33 s (bands at 48 k-points) on 16 vCPUs (AMD EPYC), summing to 90 s.", "Together these used 97 vCPU-minutes."]}}